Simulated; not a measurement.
{"formula": "SrAm2(PO4)2", "space_group": "R-3m", "property": "electric field gradients and quadrupole couplings", "method": {"name": "r²SCAN", "program": "dft", "known_error": "In our tests on 74 crystals, none a known magnet or with a U, 83 quadrupole couplings lay typically 10% from the measured ones, but small ones can be far off, and in four salts with nearly degenerate d orbitals Fe's Mössbauer splittings were mostly 1.6 to 3 times too large."}, "notes": ["The gradients are for atoms at rest. Vzz is the tensor's principal value of largest size. A coupling is the size of eQVzz/h, for the isotope's tabulated quadrupole moment Q (Stone, IAEA, INDC(NDS)-0833, 2021). A site's number counts its element's sites in the structure's order.", "Spin–orbit coupling is left out, which can move the gradients at and beside Am. In our tests it moved some heavy elements' by next to nothing, and Bi's in Bi₂Se₃ by over half.", "The gradients are those of the magnetic state, whose order, uneven filling of the orbitals or slight distortion can give a site a gradient or an asymmetry that the structure's symmetry forbids. Where it makes a site's atoms differ, the largest is given. An NQR line leaves out the hyperfine field of that order, which would split it.", "The remaining notes are on the crystal's structure and ground state.", "Nearly all the compounds of Am from which the hull is built are copies of like elements' compounds, so a missing competing phase is likelier than usual.", "A partly filled 5f shell has several states in r²SCAN, and a calculation can end in one that is up to 0.1 eV per atom above the lowest, with another gap and another ranking of the magnetic orders. In our tests against measurement, r²SCAN bound trivalent americium too weakly, by about 0.8 eV for each Am atom, and tetravalent by 0.4. So it can make americium divalent where it really isn't.", "The ground state's moments on americium are the spins alone, without the orbital moments that spin–orbit coupling brings. In trivalent americium, the usual kind, the orbital moment cancels the spin, so americium may really have no moment.", "r²SCAN puts the filled 5f levels of americium too high and the empty ones too low, so the real gap may be much wider than r²SCAN's, as it was by 1.5 to 2 eV in our tests of three dioxides.", "With spin–orbit coupling a gap in r²SCAN is usually too narrow, so it needn't be nearer the real one than the gap without.", "r²SCAN can choose the wrong magnetic order, or give one to a crystal that really has none."], "structure": {"cell": {"a": 5.412, "c": 19.908}, "sites": [["Sr", "3a", 0, 0, 0], ["Am", "6c", 0, 0, 0.2038], ["P", "6c", 0, 0, 0.4054], ["O", "6c", 0, 0, 0.3286], ["O", "18h", 0.1553, 0.8447, 0.5679]], "relaxed_in": "r²SCAN", "starting_structure": "a guess, made by putting other elements into another crystal's structure, with its cell estimated from like compounds, by learned potentials and a fit to DFT's volumes"}, "values": {"sites": {"Sr": {"Vzz_1e21_V_per_m2": -10.2, "asymmetry": 0.0, "isotope": "87Sr", "quadrupole_coupling_size_MHz": 75.1, "highest_NQR_line_MHz": 12.5}, "Am": {"Vzz_1e21_V_per_m2": null}, "P": {"Vzz_1e21_V_per_m2": -1.03, "asymmetry": 0.0}, "O1": {"Vzz_1e21_V_per_m2": 8.35, "asymmetry": 0.0, "Vzz_axis": "along c (towards a neighbouring P)", "isotope": "17O", "quadrupole_coupling_size_MHz": 5.17, "highest_NQR_line_MHz": 1.55}, "O2": {"Vzz_1e21_V_per_m2": 7.83, "asymmetry": 0.39, "Vzz_axis": "towards a neighbouring P", "isotope": "17O", "quadrupole_coupling_size_MHz": 4.85, "highest_NQR_line_MHz": 1.41}}}, "ground_state": {"method": "r²SCAN", "program": "dft", "energy_above_hull_meV_per_atom": 26, "magnetic_order": "ferromagnetic"}, "notes_on_the_results": {"notes": ["In 10²¹ V/m², Vzz comes out as −22.9 (asymmetry 0.00) at Am. That isn't given as a value, since the f shell may be partly filled, and this calculation can't be relied on for which of its orbitals are filled.", "By Löwdin's projections, O1's p orbital along the axis of Vzz holds 1.54 electrons, and the two across it 1.76 each on average; O2's p orbital along the axis of Vzz holds 1.54 electrons, and the two across it 1.74 each on average. These counts move charge from anions to cations, so they compare only between sites with like neighbours, and to about 0.03 electron. In our tests such counts followed large changes of a gradient, but not always those of about 10%."]}, "run_times": {"this_property": ["r²SCAN single point with electric field gradients (13 atoms, 242 k-points, spin-polarised): 45 s on 4 vCPUs (Intel Xeon).", "r²SCAN single point (13 atoms, 242 k-points, spin-polarised): 55 s on 4 vCPUs (Intel Xeon).", "Together these used 6.7 vCPU-minutes."]}}